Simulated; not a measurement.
{"formula": "La4As2PTe", "space_group": "P2/m", "property": "Bader charges", "method": {"name": "r²SCAN+rVV10, with Bader's analysis of the density", "program": "our DFT code", "known_error": "In our tests on over 100 crystals, our DFT code's and VASP's mean charges of an element differed by 0.01 e in the median, and by about 0.3 e at most, in perchlorates, where our DFT code's match a calculation with all the electrons."}, "notes": ["A Bader charge is not an oxidation state: in a salt it's usually smaller, and in an alloy it also counts how the atoms share the space.", "Our own script averages the atoms' charges, and gives any maximum of the density on a bond between two like atoms of a non-metal or metalloid to those atoms.", "Electrons between the atoms, as in an electride, count as an atom's unless the density has a maximum there.", "The values leave out spin–orbit coupling."], "values": {"mean_charges_e": {"La": 1.64, "As": -1.73, "P": -1.79, "Te": -1.32}, "mean_basin_volumes_Å3": {"La": 23.2, "As": 35.8, "P": 35.1, "Te": 40.2}}, "structure": {"cell": {"a": 7.597, "b": 4.382, "c": 7.631, "beta": 109.25}, "sites": [["La", "2m", 0.247, 0, 0.7608], ["La", "2n", 0.2374, 0.5, 0.233], ["As", "1a", 0, 0, 0], ["As", "1f", 0, 0.5, 0.5], ["P", "1e", 0.5, 0.5, 0], ["Te", "1g", 0.5, 0, 0.5]], "relaxed_in": "r²SCAN+rVV10", "starting_structure": "a calculated one from the Alexandria database"}, "ground_state": {"method": "r²SCAN+rVV10", "program": "our DFT code", "energy_above_hull_meV_per_atom": 26, "magnetic_order": "none"}, "run_times": {"this_property": ["Our DFT code, r²SCAN+rVV10 single point with Bader charges (8 atoms, 384 k-points): 19 s on 16 vCPUs (AMD EPYC)."]}}